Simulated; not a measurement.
{"property": "capture of carriers at a defect's level", "host": "β-Ga₂O₃", "formula": "Ga2O3", "space_group": "C2/m", "defect": "N on a site of O next to a vacancy of O", "symbol": "N_O–v_O", "level": "(+1/0)", "lies_on": "site 1 of O's 3 kinds (3 Ga at a mean 1.91 Å in the crystal) and site 2 of O's 3 kinds (4 Ga at a mean 2.01 Å in the crystal)", "series": ["Capture at the levels of N_O–v_O in β-Ga₂O₃", "Capture at the (+1/0) level of N_O in β-Ga₂O₃, alone and with a neighbouring defect", "Capture at the (+1/0) level of v_O in β-Ga₂O₃, alone and with a neighbouring defect"], "method": "Every value is calculated by DFT, and not measured, in our plane-wave PAW DFT code. Each is under its method's name: the screened hybrid HSE06; DD-r²SCAN, which is r²SCAN with a share of 1/ε∞ = 0.265 of unscreened exact exchange; the middle-range hybrid HISS; or plain r²SCAN, whose gap is too narrow. The cell has 170 sites, on r²SCAN's lattice, with one mean-value k-point and smooth cutoffs centred on 510 eV (HSE06 and HISS) and 540 eV (DD-r²SCAN and r²SCAN). Each charge's start came from a search of many sites, shapes and spins in r²SCAN and HSE06, on an earlier build. HSE06 relaxed those starts. To find two states that a downhill path joins, one charge's structure is then given the other charge and relaxed. Each method relaxed both states at those spins, and followed each along the line through the minima, with closed shells kept unpolarised. Lower electronic states were searched for at both minima's structures, and not at the other points. The points take a looser SCF tolerance than the default, which moved a test's energy by under 0.2 meV. Where the carrier leaves its orbital on the defect, the difference of the two curves is extended as a straight line. Levels have Kumagai and Oba's correction (Phys. Rev. B 89, 195205), and count from that method's own band edges. The ions beyond the cell are added, as a second vibration that a point charge displaces, to the relaxation energies, Huang–Rhys factors, light, barriers and cross-sections. Cross-sections follow Alkauskas, Yan and Van de Walle (Phys. Rev. B 90, 075202), on each method's anharmonic curves. All take HSE06's electron–phonon coupling with the bands within 26 meV of the edge, uncorrected for the cell's charge, and a point charge's Sommerfeld factor at HSE06's harmonic mean mass. That analysis is by our own code. There is no spin–orbit coupling, dispersion term, vibrational entropy or narrowing of the gap by vibrations.", "lab_check": {"result": "This kind missed most of the marks that were set before it was compared with measurements. Only its levels passed. The figures are HSE06's, mostly for Si, Ge and GaN, and no gate oxide or silicon nitride was checked.", "levels": "Passed in HSE06 and DD-r²SCAN, and missed in the other two. 55 of 57 were found, and missed by 0.13 eV on average (10% of the gap), and by up to 0.67. DD-r²SCAN's missed by 0.13, HISS's by 0.18 and r²SCAN's by 0.28. Differences within a host missed by 0.14 eV, which is 90% of their mean size, though those over 0.2 eV had the right sign in 93% of pairs. The only three in oxides (Ga₂O₃ and ZnO) were all about 0.4 eV too shallow (34 to 71% of their depth). HSE06's gaps of GaN and AlN are 8% too narrow, and the other hybrids' 5 to 16% too wide. Oxides' gaps may be further off.", "relaxation_energies": "Missed. 20 were too large by 0.17 eV on average (53% of the measured mean), as an offset and not a factor, and the other hybrids' were larger still. In GaN about 0.07 eV of that comes from how the measured ones are defined. Changes within a host were good to 28%, and those over 0.1 eV had the right sign in 96% of pairs. Ten phonon energies were 37% too low, largely as they leave out the ions beyond the cell.", "light": "Missed. All 16 energies were too low, by 0.45 eV on average (17%; DD-r²SCAN's missed by 12% and HISS's by 11%) and by up to 1.3 in ZnO, though changes over 0.2 eV within a host all had the right sign. Ten widths in GaN were within 11% on average, but their order was unreliable.", "cross_sections": "Missed badly. 30 of 44 got a value. The 16 that release under three times their relaxation energy were off by a median factor of 10, and by up to 10⁵. The other 14 were off by a median factor of about 6,000, and by up to 10¹⁰ or more, nearly all too low, as were all 7 at attractive centres.", "barriers": "Missed. The cross-sections' own had a value for only 11, which missed by 0.02 eV on average, or as much as their size. Of the 16 classical barriers on the curves, 8 were under 0.1 eV, and the rest were 0.12 to 2.3 eV. So a high barrier or a small cross-section here doesn't show that the real capture is slow."}, "known_error": "A random sample, of 69 levels of 25 defects, was repeated in HSE06 in a cell about twice as large, at one k-point. In gaps over 2 eV the levels moved by 0.3% of the gap on average, the relaxation energies by 1.5% of their mean and the barriers by 5% of theirs. In narrower gaps those were 1.3%, 7% and 27%, the last mostly in a few cases. Cross-sections typically moved under twofold, but at worst by over 10⁵ (in Ge). By the later, fuller set of those repeats, about one in nine distances between the minima, and one in seven Huang–Rhys factors, moved by 10% or more. Searching 26 crossings in all coordinates changed their barriers by about 20% of their mean, and lowered 5 by over 0.1 eV. In a small cell, VASP's HSE06 repeated 172 sums of the two relaxation energies to 0.3% of their mean in the wider gaps, and to 0.5% in the narrower. In one more it ended in another electronic state, and was 55% higher. A barrier that rests on an extended curve is rough. Searching 61 defects again, with three times the random moves, found a lower state at 7 of their 183 stable charges (4%).", "definitions": "Q is the mass-weighted distance along the straight line from the higher charge's minimum (x = 0) to the lower's (x = 1). A charge's relaxation energy is its energy at the other's structure above its own minimum. Its phonon energy is from the cell's curvature along Q about that minimum, and its Huang–Rhys factor counts the phonons in its relaxation. A barrier on the curves is the least classical energy at which the two states meet, with the carrier at its band's edge. Tunnelling or a crossing off the line can make a real activation energy far lower, and a repulsive centre's field adds to it. Marcus's is (released − λ)²/4λ, for the mean relaxation energy λ, where the two are within twofold. A capture is inverted if it releases more than the final charge's relaxation energy. Light's energies are vertical ones, between the level and that band's edge. They're given where they lie in the gap and both charges keep the carrier on the defect, and don't show that it glows. A width is at half height, for a Gaussian. It takes one vibration along the line for all those in the cell, and so is narrower than they would give wherever soft and stiff ones both take part. A cross-section is for direct capture by many phonons alone, into one final structure, and is the coefficient over √(3kT/m), with the density-of-states mass. It leaves out capture through excited or hydrogen-like states, other vibrations, Auger capture and light, so a real one can be far larger. The carrier is taken to be in its band, though many oxides trap holes by themselves. A host's atom between the sites, with an empty site beside it, has sometimes just swung aside by about 1 Å, with its bonds whole. A small v is a vacancy.", "notes_with_values_in_HSE06_unless_they_name_another_method": ["In this host HSE06 traps a hole with no defect, about 0.24 eV from its band's edge. So a defect binds one only by as much as its level is deeper than that.", "Some of these results are doubtful; see the notes after them."], "band_gap_eV": {"HSE06": 4.21, "DD-r²SCAN": 5.54, "HISS": 5.39, "r²SCAN": 3.02}, "level_above_valence_band_eV": {"HSE06": 3.5, "DD-r²SCAN": 4.18, "HISS": 4.2, "r²SCAN": 2.51}, "distance_between_the_minima_u½Å": {"HSE06": 9.53, "DD-r²SCAN": 9.11, "HISS": 8.52, "r²SCAN": 9.71}, "longest_move_of_an_atom_Å": {"HSE06": 1.08, "DD-r²SCAN": 1.03, "HISS": 0.96, "r²SCAN": 1.1}, "part_of_each_relaxation_energy_from_ions_beyond_the_cell_eV": 0.3, "states": [{"charge": 1, "net_spin_μB": 0, "structure_in_HSE06": "One Ga lies between the sites, with 3 O at 1.80 Å. One N lies on a 4-fold site of O, with 4 Ga at 1.91 to 1.99 Å. A 4-fold site of Ga is empty, 1.05 Å from the Ga and 4.18 Å from the N. A 3-fold site of O is empty, 2.88 Å from the Ga and 2.45 Å from the N. The two empty sites are 1.83 Å apart. Those two atoms are 5.17 Å apart.", "relaxation_energy_eV": {"HSE06": 1.85, "DD-r²SCAN": 1.94, "HISS": 1.98, "r²SCAN": 1.7}, "phonon_energy_meV": {"HSE06": 17, "DD-r²SCAN": 17, "HISS": 16, "r²SCAN": 17}, "Huang_Rhys_factor": {"HSE06": 94.0, "DD-r²SCAN": 100.0, "HISS": 110.0, "r²SCAN": 84.0}}, {"charge": 0, "net_spin_μB": 1, "structure_in_HSE06": "One N lies on a 4-fold site of O, with 4 Ga at 1.91 to 1.98 Å. A 3-fold site of O is empty, 2.46 Å from the N.", "relaxation_is_a_rough_one_from_an_extended_curve_in": "HSE06, DD-r²SCAN, HISS and r²SCAN", "relaxation_energy_eV": {"HSE06": 2.54, "DD-r²SCAN": 2.47, "HISS": 2.52, "r²SCAN": 2.52}, "phonon_energy_meV": {"HSE06": 23, "DD-r²SCAN": 24, "HISS": 24, "r²SCAN": 23}, "Huang_Rhys_factor": {"HSE06": 100.0, "DD-r²SCAN": 95.0, "HISS": 96.0, "r²SCAN": 100.0}}], "electron_capture": {"reaction": "N_O–v_O(+1) + e⁻ → N_O–v_O(0)", "centre": "attractive", "energy_released_eV": {"HSE06": 0.71, "DD-r²SCAN": 1.36, "HISS": 1.19, "r²SCAN": 0.51}, "barrier_rests_on_an_extended_curve_in": "HSE06, DD-r²SCAN, HISS and r²SCAN", "Marcus's_barrier_eV": {"HSE06": 0.25, "DD-r²SCAN": 0.08, "HISS": 0.12, "r²SCAN": 0.3}, "absorbed_light_that_frees_the_carrier_eV": {"HSE06": 2.56, "DD-r²SCAN": 3.3, "HISS": 3.17, "r²SCAN": 2.21}, "doubts_on_the_cross_section": "An attractive centre often captures much faster through its hydrogen-like states.", "direct_multiphonon_cross_section_at_300_K_cm²": {"HSE06": 1.6e-18, "DD-r²SCAN": 7.2e-15, "HISS": 1.6e-15, "r²SCAN": 2e-19}, "its_range_among_the_hybrids_in_decades": 3.7, "in_HSE06": {"coupling_eV_per_u½Å": 0.12, "coupling_taken_at": "N_O–v_O(0)", "Sommerfeld_factor_at_300_K": 7.7, "coefficient_at_300_K_cm³_per_s": 3.7e-11, "cross_section_cm²": {"150 K": 1.1e-23, "450 K": 9.7e-17}, "its_activation_energy_near_300_K_eV": 0.32}}, "hole_capture": {"reaction": "N_O–v_O(0) + h⁺ → N_O–v_O(+1)", "centre": "neutral", "energy_released_eV": {"HSE06": 3.5, "DD-r²SCAN": 4.18, "HISS": 4.2, "r²SCAN": 2.51}, "Marcus's_barrier_eV": {"HSE06": 0.19, "DD-r²SCAN": 0.45, "HISS": 0.42, "r²SCAN": 0.02}, "emitted_light_eV": {"HSE06": 1.65, "DD-r²SCAN": 2.25, "HISS": 2.22, "r²SCAN": 0.81}, "its_width_at_0_K_eV": {"HSE06": 0.48, "DD-r²SCAN": 0.49, "HISS": 0.51, "r²SCAN": 0.45}, "doubts_on_the_cross_section": "In r²SCAN the curves cross close to the minimum at which the coupling was taken, where a coupling that is linear in the move vanishes, so the cross-section may be off tenfold or more, mostly by being too small.", "direct_multiphonon_cross_section_at_300_K_cm²": {"HSE06": 5.9e-23, "DD-r²SCAN": "under 1e-24", "HISS": "under 1e-24", "r²SCAN": 3.8e-18}, "in_HSE06": {"coupling_eV_per_u½Å": 0.014, "coupling_taken_at": "N_O–v_O(0)", "Sommerfeld_factor_at_300_K": 1.0, "coefficient_at_300_K_cm³_per_s": 3.6e-16, "cross_section_cm²": {"150 K": 3.6e-24, "450 K": 8.1e-22}, "its_activation_energy_near_300_K_eV": 0.15}}, "agreement_between_methods": {"the_level_lies": {"in the gap's upper half": "HSE06, DD-r²SCAN, HISS and r²SCAN"}, "the_lower_barrier_on_the_curves_is": {"the electron's": "HSE06, DD-r²SCAN and HISS", "the hole's": "r²SCAN"}, "the_electron's_capture_is": {"not inverted": "HSE06, DD-r²SCAN, HISS and r²SCAN"}, "the_hole's_capture_is": {"inverted": "HSE06, DD-r²SCAN, HISS and r²SCAN"}, "range_of_λ_among_the_hybrids_as_percent_of_its_mean": 2}, "atoms_in_HSE06": {"orbital_that_takes_the_carrier": "By Löwdin's projections at x = 0.56 and one k-point, which can make like atoms differ, it has 29% on Ga1 (mostly p), 7% on Ga3 (mostly p) and 7% on Ga4 (mostly p), and 12% on the half of the atoms that is furthest from the defect.", "bonds_and_near_distances_that_change_most_Å_from_+1_to_0": ["Ga4–Ga1 4.486 → 3.501", "Ga1–Ga3 4.472 → 3.505", "O6–Ga9 2.125 → 2.008", "Ga8–O5 2.019 → 1.938", "Ga7–O4 2.015 → 1.935", "Ga1–O3 1.805 → 1.882", "Ga6–O7 1.766 → 1.832", "Ga10–O8 2.021 → 2.074", "Ga4–Ga3 3.297 → 3.247"], "shortest_distances_between_a_vacancy's_neighbours_Å": ["Ga–Ga 3.30 → 3.25 (3.04 in the perfect crystal)", "Ga–Ga 4.47 → 3.51 (3.30 in the perfect crystal)", "Ga–Ga 4.49 → 3.50 (3.30 in the perfect crystal)"], "columns": "atom | place at x = 0, in Å from the defect's middle | move to x = 1, in Å | moments at x = 0 and 1, in μB | Bader charges likewise", "nearest_atoms": ["Ga1 | -0.41 0.00 -2.22 | 0.42 0.00 0.99 | 0.00 0.45 | 1.97 1.39", "N1 | -0.03 0.00 2.94 | -0.01 0.00 0.00 | 0.00 0.03 | -1.63 -1.64", "O1 | -1.05 -1.50 -1.47 | 0.04 -0.01 -0.08 | 0.00 0.06 | -1.32 -1.32", "O2 | -1.05 1.49 -1.47 | 0.04 0.01 -0.08 | 0.00 0.06 | -1.32 -1.32", "O3 | 1.35 0.00 -2.65 | -0.02 0.00 0.07 | 0.00 0.05 | -1.34 -1.34", "Ga3 | -0.01 1.64 1.92 | 0.03 -0.02 -0.04 | 0.00 0.06 | 1.94 1.91", "Ga4 | 0.01 -1.65 1.93 | 0.01 0.03 -0.06 | 0.00 0.06 | 1.94 1.91", "Ga5 | 1.78 0.00 3.75 | -0.01 0.00 -0.02 | 0.00 0.00 | 2.00 1.99", "O4 | -0.45 -1.43 -4.19 | 0.02 -0.09 -0.11 | 0.00 0.00 | -1.35 -1.34", "O5 | -0.45 1.43 -4.18 | 0.02 0.09 -0.11 | 0.00 0.00 | -1.35 -1.34", "Ga6 | -1.53 0.00 -4.71 | 0.12 0.00 0.14 | 0.00 0.00 | 1.95 1.98", "Ga8 | 1.56 1.51 -4.02 | -0.07 0.00 0.05 | 0.00 0.00 | 2.04 2.05", "O7 | -1.90 0.01 -6.44 | 0.04 0.00 0.09 | 0.00 0.00 | -1.32 -1.34", "Ga9 | -4.68 0.00 -3.93 | 0.03 0.00 -0.03 | 0.00 0.00 | 2.05 2.05", "O8 | -1.35 3.04 -8.91 | -0.01 0.00 -0.01 | 0.00 0.00 | -1.35 -1.35"]}, "curves_in_HSE06": {"columns": "x | Q in u½Å | the cell's energy in eV above its own minimum, of N_O–v_O(+1) | of N_O–v_O(0). Brackets mark a point that the curve leaves out, as one charge's electrons are changing their state there or before it, and a dash one that wasn't obtained.", "points": ["-0.63 | -5.97 | 2.654 | (3.655)", "-0.50 | -4.73 | 1.446 | (2.457)", "-0.36 | -3.41 | 0.639 | (1.656)", "-0.24 | -2.30 | 0.252 | (1.271)", "0.00 | 0.00 | 0.000 | (1.008)", "0.11 | 1.06 | 0.033 | (1.023)", "0.22 | 2.12 | 0.110 | (1.060)", "0.33 | 3.18 | 0.211 | (1.064)", "0.44 | 4.23 | 0.324 | (0.975)", "0.56 | 5.29 | 0.456 | 0.778", "0.67 | 6.35 | 0.621 | 0.517", "0.78 | 7.41 | 0.845 | 0.260", "0.89 | 8.47 | 1.150 | 0.071", "1.00 | 9.53 | 1.557 | 0.000", "1.16 | 11.05 | 2.326 | 0.161", "1.31 | 12.44 | 3.214 | 0.598", "1.47 | 14.01 | 4.359 | 1.374", "1.66 | 15.82 | 5.798 | 2.544"]}, "host_crystal": {"primitive_cell_Å": ["0.0000 3.0398 0.0000", "-1.3888 0.0000 5.6410", "6.1283 -1.5199 0.0022"], "supercell_matrix": [[-2, -2, -1], [-4, 1, 0], [1, -1, -2]], "nearest_image_Å": 12.6, "means_over_directions_in_r²SCAN": {"optical_permittivity": 3.78, "static_permittivity": 11.0, "mean_longitudinal_optical_phonon_meV": 80}, "masses_of_one_band_and_valley_in_HSE06": {"electron": {"density_of_states": 0.27, "harmonic_mean": 0.27}, "hole": {"density_of_states": 3.7, "harmonic_mean": 3.6}}}, "notes_on_the_results": {"notes_with_values_in_HSE06_unless_they_name_another_method": ["This N_O–v_O(+1) lies 0.04 eV above the lowest that was found at that charge, which lies on site 2 of O's 3 kinds (4 Ga at a mean 2.01 Å in the crystal) and site 2 of O's 3 kinds (4 Ga at a mean 2.01 Å in the crystal). The level between the two charges' lowest states, which needs a change of site, is at 3.54 eV from the valence band's edge.", "N_O–v_O(0) is never the lowest charge (a negative U), by at least 0.33 eV: +1 and -1 are equal at 3.21 eV from the valence band's edge, though their lowest states and its own aren't all on one kind of site.", "When the lowest N_O–v_O(+1) was given an electron, it relaxed to a state 0.25 eV above the lowest N_O–v_O(0), which lies on site 1 of O's 3 kinds (3 Ga at a mean 1.91 Å in the crystal) and site 2 of O's 3 kinds (4 Ga at a mean 2.01 Å in the crystal).", "In HSE06, DD-r²SCAN, HISS and r²SCAN an atom moves by over 0.6 Å, so one straight vibration describes the change only roughly."]}, "run_times": ["HSE06 relaxation and search for lower electronic states in our DFT code, 4 runs (169 atoms): 22 to 42 s each on one H100.", "HSE06 in our DFT code: both charges' relaxations, the points of both curves, and the searches for lower electronic states (169 atoms): 227 s on one H100.", "HSE06 relaxation of the perfect supercell, and band edges in the primitive cell, in our DFT code (170 atoms): 19 s on one H200.", "HSE06 electron–phonon couplings with the band edges in our DFT code (169 atoms): 107 s on one H100.", "DD-r²SCAN in our DFT code: both charges' relaxations, the points of both curves, and the searches for lower electronic states (169 atoms): 354 s on one H100.", "DD-r²SCAN relaxation of the perfect supercell, and band edges in the primitive cell, in our DFT code (170 atoms): 17 s on one H200.", "HISS in our DFT code: both charges' relaxations, the points of both curves, and the searches for lower electronic states (169 atoms): 286 s on one H100.", "HISS relaxation of the perfect supercell, and band edges in the primitive cell, in our DFT code (170 atoms): 51 s on one H200.", "r²SCAN in our DFT code: both charges' relaxations, the points of both curves, and the searches for lower electronic states (169 atoms): 1,109 s on 32 vCPUs (Intel Xeon 6975P-C).", "r²SCAN relaxation of the perfect supercell, and band edges in the primitive cell, in our DFT code (170 atoms): 20 s on 32 vCPUs (AMD EPYC)."]}